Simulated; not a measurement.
{"formula": "HfMnNi6", "space_group": "P6_3/mmc", "property": "Bader charges", "method": {"name": "r²SCAN, with Bader's analysis of the density", "program": "our DFT code", "known_error": "In our tests on over 100 crystals, our DFT code's and VASP's mean charges of an element differed by 0.01 e in the median, and by about 0.3 e at most, in perchlorates, where our DFT code's match a calculation with all the electrons."}, "notes": ["A Bader charge is not an oxidation state: in a salt it's usually smaller, and in an alloy it also counts how the atoms share the space.", "Our own script averages the atoms' charges, and gives any maximum of the density on a bond between two like atoms of a non-metal or metalloid to those atoms.", "Electrons between the atoms, as in an electride, count as an atom's unless the density has a maximum there.", "The values leave out spin–orbit coupling.", "The remaining notes are on the crystal's structure and ground state.", "r²SCAN can give a metal moments that are too large, or that the real one lacks, and can choose the wrong order."], "structure": {"cell": {"a": 5.148, "c": 8.32}, "sites": [["Hf", "2a", 0, 0, 0], ["Mn", "2c", "1/3", "2/3", 0.25], ["Ni", "6g", 0.5, 0, 0], ["Ni", "6h", 0.8224, 0.6448, 0.25]], "relaxed_in": "r²SCAN", "starting_structure": "a calculated one, made by putting other elements into a structure from the Materials Project or the Crystallography Open Database and relaxing it with the learned potential PET-OMat"}, "values": {"mean_charges_e": {"Hf": 1.57, "Mn": 0.75, "Ni": -0.39}, "mean_basin_volumes_Å3": {"Hf": 11.9, "Mn": 10.4, "Ni": 12.2}}, "ground_state": {"method": "r²SCAN", "program": "our DFT code", "energy_above_hull_meV_per_atom": 58, "magnetic_order": "ferromagnetic"}, "run_times": {"this_property": ["Our DFT code, r²SCAN single point with Bader charges (16 atoms, 600 k-points, spin-polarised): 89 s on 16 vCPUs (Intel Xeon)."]}}